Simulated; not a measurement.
{"formula": "SrTe2F10", "space_group": "C2/c", "property": "point defect", "of": {"defect": "interstitial F"}, "method": {"name": "HSE06 supercell at one k-point, with the atoms held where r²SCAN+rVV10 left them after a search in PBEsol, and corrected for its size", "program": "VASP 6.6.1, with our DFT code for the band gap and the permittivities, and pydefect 0.10.1 for the correction", "known_error": "This sort of defect wasn't checked systematically, but donors' levels deeper than 0.1 eV were 0.3 eV from measured ones on average, and anion vacancies' 0.5 eV; it binds localised holes less deeply than our study in r²SCAN, by up to 2 eV in the widest gaps."}, "notes": ["Charges from +1 to −1 were calculated, in a supercell of 78 atoms whose images lie 9.8 Å apart. There, at one mean-value k-point, away from Γ, VASP relaxed nine defect structures with PBEsol, and then, with r²SCAN+rVV10, the best at each charge that the defect held. A relaxation stops, often at its first step in the second functional, once it is predicted to gain under 4 meV more in the first or 8 meV in the second, and that gain is counted. One that runs out of steps may have up to 50 meV left. The size correction (after Kumagai and Oba) uses a static permittivity of 7.6 to 13.2 by axis.", "Each charge's spin was chosen at a k-point that splits degenerate levels, and in PBEsol unless another came close there, so a higher one may be the true one. Only its likeliest places were calculated, so a lower one may have been missed. Only the nearest neighbours are listed, so longer bonds may be left out.", "The remaining notes are on the crystal's structure and ground state.", "The gap of a halide in r²SCAN+rVV10 is typically 25 to 35% too narrow, by our tests."], "caution": "Some of these results are doubtful; see the notes after them.", "values": {"host_band_gap_eV": 6.56, "stable_charges": [1, 0, -1], "transition_levels": [{"charges": "+1/0", "above_valence_band_eV": 2.2, "below_conduction_band_eV": 4.36}, {"charges": "0/-1", "above_valence_band_eV": 2.24, "below_conduction_band_eV": 4.31}]}, "structure": {"cell": {"a": 16.938, "b": 4.642, "c": 9.758, "beta": 110.91}, "sites": [["Sr", "4e", 0, 0.0509, 0.25], ["Te", "8f", 0.1578, 0.4648, 0.5598], ["F", "8f", 0.0587, 0.251, 0.5502], ["F", "8f", 0.0692, 0.4181, 0.8636], ["F", "8f", 0.1055, 0.2657, 0.1567], ["F", "8f", 0.1653, 0.1006, 0.4532], ["F", "8f", 0.2019, 0.2629, 0.7459]], "relaxed_in": "r²SCAN+rVV10", "starting_structure": "a calculated one from the Open Quantum Materials Database"}, "ground_state": {"method": "r²SCAN+rVV10", "program": "our DFT code", "energy_above_hull_meV_per_atom": 0, "magnetic_order": "none"}, "notes_on_the_results": {"notes": ["VASP then ran HSE06 on three of the defect's structures and on the perfect cell, with the atoms held. Those are the states that were stable in r²SCAN or might become so, and the hybrid hasn't tested any other charge. The valence-band top is the perfect cell's highest level, moved by r²SCAN's step from its k-point to the true top, and the gap of 6.6 eV is HSE06's by our DFT code. These values leave out spin–orbit coupling, which narrows the ground state's gap by 0.10 eV.", "As the Fermi level rises through the gap, the defect's charge goes from +1 to 0, then −1. (+1/0) lies 2.20 eV above the valence-band top and 4.36 eV below the conduction-band bottom. (0/−1) lies 2.24 eV above the valence-band top and 4.31 eV below the conduction-band bottom.", "Counting from the valence-band top, the study from r²SCAN+rVV10's energies, in the same gap, has (+1/0) unsettled at 1.35 eV; (0/−1) at 3.04 eV. That study's energy at a charge of 0 isn't plain r²SCAN's, whose self-interaction tends to spread a carrier. The trapped hole's energy is taken from its orbital, as calculated in the same structure without that carrier.", "At a charge of −1, it has 1 Te at 1.95 Å, and 2 F atoms have moved 0.6 to 0.7 Å away from it. At a charge of 0, with one unpaired electron and 79% of the atoms' spin on one Te and three F, it has 1 Te at 1.92 Å. At a charge of +1, it has 1 Te at 1.84 Å, and one F atom has moved 1.6 Å off its site.", "With self-interaction taken out, the study in r²SCAN traps a hole 3.04 eV from the valence-band top, at a charge of 0. Methods can differ by half an eV or more on such a carrier, even on one structure.", "At a charge of +1 at least one starting structure didn't settle, or rearranged the whole cell, and is left out.", "The charge 0 is stable by only 0.02 eV, which is within this method's error, so it may not be stable at all. In the study in r²SCAN, the last hole at a charge of +1 is bound hardly more deeply, if at all, than one that traps itself in the perfect crystal, which gains 1.39 eV with its self-interaction avoided. So it may belong or pass to the host, and that charge may not be stable. HSE06 often makes so wide a gap too narrow, by a few tenths of an eV or, in the widest, by over 2 eV, so levels may lie further from one edge or both than is given, and one just inside the true gap may be missed."]}, "run_times": {"this_property": ["Our DFT code, r²SCAN single point (26 atoms, 36 k-points): 19 s on 4 vCPUs (AMD EPYC).", "Our DFT code, r²SCAN single point (26 atoms, 108 k-points): 11 s on 16 vCPUs (AMD EPYC).", "Our DFT code, r²SCAN single point with band energies, 3 runs (26 atoms, 36 k-points): from 8 s (bands at 15 k-points) to 17 s (bands at 33 k-points) on 16 vCPUs (AMD EPYC), summing to 38 s.", "Our DFT code, HSE06 single point with band energies (26 atoms, 16 k-points, bands at 4 k-points): 89 s on 16 vCPUs (AMD EPYC).", "Our DFT code, r²SCAN single point with band energies (26 atoms, 60 k-points, bands at 4 k-points): 8 s on 16 vCPUs (AMD EPYC).", "Our DFT code, r²SCAN DFPT Γ-point phonons, permittivity and Born charges with their ground state (26 atoms, 36 k-points, further k-points of its own for the field's response): 61 s on 16 vCPUs (AMD EPYC).", "pydefect, finite-size charge corrections, 16 runs: 2 to 3 s each on 4 vCPUs, summing to 43 s.", "Its runs, timed or not, include those on the perfect crystal, and the semilocal search for the defect's structures."]}}